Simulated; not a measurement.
{"formula": "BaSrLaBiO6", "space_group": "P222", "property": "refractive index and optical absorption", "method": {"name": "r²SCAN by independent particles, moved to HSE06's gap, without excitons, local fields, phonons or spin–orbit coupling", "program": "dft", "known_error": "In our tests on 54 crystals with direct gaps over 1.2 eV, it missed the refractive index measured below the gap by 3% on average, while Abbe numbers were about a quarter too high, and absorption near the edge was often only half the measured."}, "notes": ["If p, d or f levels of Bi form a band edge, spin–orbit coupling mixes them, which can brighten a weak or forbidden transition, though not one that parity forbids. r²SCAN misplaces the f levels of La, so the transitions from or to them are unreliable.", "The onsets share the error of HSE06's gap. In our tests on 150 semiconductors to which it gave 1 to 4 eV, HSE06 missed the measured gap by 0.3 eV on average, and was up to about 1 eV too narrow in ionic ones.", "The remaining notes are on the crystal's structure and ground state.", "The gap in r²SCAN is typically 20 to 30% too narrow, by our tests."], "values": {"refractive_index_at_long_wavelengths": 2.01, "electronic_permittivity": 4.03, "refractive_index_at_589_nm": 2.06, "refractive_index_at_589_nm_by_polarisation": {"along a": 2.07, "along b": 2.07, "along c": 2.06}, "birefringence_at_long_wavelengths": 0.012, "birefringence_at_589_nm": 0.013, "abbe_number": 24, "onset_of_direct_absorption_at_1_per_μm_eV": 3.97, "onset_above_band_gap_eV": 0.41, "onset_of_direct_absorption_at_10_per_μm_eV": 4.33, "direct_absorption_at_589_nm_per_μm": 0, "efficiency_of_an_ideal_solar_cell_0.5_μm_thick_by_direct_absorption_percent": 0.1}, "structure": {"cell": {"a": 8.738, "b": 8.745, "c": 8.698}, "sites": [["Ba", "1a", 0, 0, 0], ["Ba", "1b", 0.5, 0, 0], ["Ba", "1c", 0, 0.5, 0], ["Ba", "1f", 0.5, 0, 0.5], ["Sr", "1d", 0, 0, 0.5], ["Sr", "1e", 0.5, 0.5, 0], ["Sr", "1g", 0, 0.5, 0.5], ["Sr", "1h", 0.5, 0.5, 0.5], ["La", "4u", 0.2502, 0.2517, 0.7486], ["Bi", "4u", 0.2493, 0.2529, 0.2538], ["O", "4u", 0.0142, 0.2364, 0.2053], ["O", "4u", 0.2204, 0.4865, 0.3024], ["O", "4u", 0.2057, 0.2019, 0.4861], ["O", "4u", 0.275, 0.016, 0.2132], ["O", "4u", 0.2921, 0.2987, 0.0179], ["O", "4u", 0.4848, 0.2765, 0.3011]], "relaxed_in": "r²SCAN", "starting_structure": "a calculated one from the Materials Project"}, "ground_state": {"method": "r²SCAN", "program": "dft", "energy_above_hull_meV_per_atom": 25, "magnetic_order": "none"}, "notes_on_the_results": {"notes": ["Every transition is moved up by 1.00 eV, which makes the least direct gap 3.72 eV, as in HSE06. The band gap in HSE06 is 3.56 eV, and without phonons nothing is absorbed between the two.", "The transition across r²SCAN's least direct gap, at Γ, is forbidden or nearly so: its Kane energy 2|p|²/m is under 0.01 eV. The first transition at that point whose mean Kane energy is 1 eV or more lies 0.55 eV higher.", "The polarisations' onsets lie close together: their spread, from where one reaches 1 per μm to where all do, is 0.04 eV.", "Up to 11 eV, the mean ε₂, smoothed by 0.1 eV, has peaks of 4.2 at 4.8 eV and 7.4 at 7.9 eV.", "The remaining notes are on the crystal's structure and ground state.", "Another structure of this formula, one from the Materials Project in space group P-1, lies 14 meV per atom below the crystal."]}, "run_times": {"this_property": ["HSE06 single point with band energies (40 atoms, 3×3×3 k-mesh, bands at 7 k-points): 64 s on 32 vCPUs (Intel Xeon).", "r²SCAN single point with independent-particle optics (40 atoms, 36 k-points, 386 bands, k·p interpolation between the k-points): 65 s on 16 vCPUs (AMD EPYC).", "r²SCAN single point with independent-particle optics (40 atoms, 36 k-points, 1 k-point for the optics, 155 empty bands): 33 s on 16 vCPUs (AMD EPYC).", "Together these used 60 vCPU-minutes."]}}